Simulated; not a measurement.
{"formula": "MgGeAs2", "space_group": "I-42d", "property": "elastic stiffness", "method": {"name": "r²SCAN, from the stresses under strains of about 1% with the atoms relaxed, at 0 K", "program": "dft", "known_error": "In our tests of r²SCAN on semiconductors and insulators without moments, the bulk modulus was typically 6% from the measured one (167 crystals), and the shear modulus 4%, mostly too high (57)."}, "notes": ["The constants are the independent ones, in Voigt's notation, with x along a and y in the plane of a and b.", "The first three moduli are a polycrystal's, as Hill's means of Reuss's and Voigt's bounds, and they give the sound speeds and the Debye temperature. The hydrostatic bulk modulus is a single crystal's, in the limit of zero pressure. The minimum conductivity is Cahill's estimate of what vibrations alone would carry in the same solid fully disordered, at high temperature, and isn't the crystal's.", "An elastically stable crystal can still have unstable vibrations.", "The remaining notes are on the crystal's structure and ground state.", "The gap in r²SCAN is typically 20 to 30% too narrow, by our tests."], "values": {"bulk_modulus_GPa": 59.6, "shear_modulus_GPa": 29.3, "young_modulus_GPa": 75.6, "poisson_ratio": 0.29, "elastically_stable": true, "elastic_constants_GPa": {"C11": 92.2, "C12": 43.4, "C13": 48.3, "C33": 73.8, "C44": 42.0, "C66": 34.6}, "density_g_per_cm3": 4.15, "hydrostatic_bulk_modulus_GPa": 59.3, "bulk_modulus_bounds_GPa": [59.3, 59.8], "shear_modulus_bounds_GPa": [27.1, 31.6], "universal_anisotropy_index": 0.84, "bulk_over_shear_modulus": 2.03, "young_moduli_along_x_y_z_GPa": [58.3, 58.3, 39.4], "linear_compressibilities_along_x_y_z_per_TPa": [4.77, 4.77, 7.3], "longitudinal_sound_speed_km_per_s": 4.87, "transverse_sound_speed_km_per_s": 2.66, "mean_sound_speed_km_per_s": 2.96, "debye_temperature_K": 303, "minimum_lattice_thermal_conductivity_W_per_m_K": 0.67}, "structure": {"cell": {"a": 5.963, "c": 11.097}, "sites": [["Mg", "4a", 0, 0, 0], ["Ge", "4b", 0, 0, 0.5], ["As", "8d", 0.2753, 0.25, 0.125]], "relaxed_in": "r²SCAN", "starting_structure": "a calculated one from the Materials Project"}, "ground_state": {"method": "r²SCAN", "program": "dft", "energy_above_hull_meV_per_atom": 8, "magnetic_order": "none"}, "run_times": {"this_property": ["r²SCAN relaxation in a fixed cell for the elastic constants, 2 runs (8 atoms, 5×5×5 k-mesh, 4 steps): 14 to 40 s each on 16 vCPUs (AMD EPYC).", "r²SCAN relaxation in a fixed cell for the elastic constants, 3 runs (8 atoms, 5×5×5 k-mesh): from 19 s (2 steps) to 35 s (4 steps) on 4 vCPUs (AMD EPYC), summing to 89 s.", "Together these used 20 vCPU-minutes."]}}